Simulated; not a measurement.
{"series": "Guests making the same hops into vacancies of amorphous MoN, in which only the guest changes", "guest": "Ir", "host": "amorphous MoN", "what": "One Ir atom on a site of Mo, hopping into a vacancy of that site's element beside it. A real glass needn't diffuse by vacancies, which can close up, above all when it's warm.", "method": "Plane-wave PAW DFT in our DFT code, in neutral cells at the host's own lattice, with a Gaussian smearing of 0.1 eV and no vibrational terms. r²SCAN relaxed the atoms to about 0.025 eV/Å, and ran climbing-image elastic bands to 0.06, at the one k-point (¼, ¼, ¼) and without the program's default test that a top has only one unstable direction. Its energies are single points with a search for lower electronic states, on a shifted 2×2×2 mesh, with a smooth cutoff centred on 570 eV, and are extrapolated to no smearing. PBEsol and RPBE have the same structures, scaled to the host's volume in that functional, with no relaxation or search of their own, so a very low barrier can come out negative. They start from r²SCAN's state, or for a foreign guest from V to Ni afresh, with a moment on it.", "search": "The learned potential PET-MAD-S 1.6 tried 24 random vacancies, each with up to three of its nearest like atoms. 24 stayed open at both ends of a hop with a barrier, and each took its easiest such hop. r²SCAN ran 12 of them for the host's own atom, and these are among those that it confirmed. So they aren't a fair sample of all its sites, and probably favour that atom over a guest. A guest starts from that atom's band. The potential also relaxed three bowed paths for it, and r²SCAN ran the lowest that went another way, if that was about as low. Other neighbours' hops, and the vacancy's way back round the guest, weren't tried.", "definitions": "The substitution energy is that of exchanging a host atom for the guest, with both elements as reservoirs. It and the binding count from any lower state to which the host relaxed once its atom was put back (host_settled_by_eV). A vacancy's formation energy is against its own element too. The binding is positive where the guest makes the vacancy cheaper to form. The barrier is the path's top over its start. The activation over the host's own atom is the guest's barrier, less that atom's on the same hop and less the binding. An element's reference is its crystal, relaxed in each functional: face-centred cubic Ir; body-centred cubic Mo. A rate is (kT/h) exp(−barrier/kT), with that prefactor assumed, for a guest that is already at the start. It ignores the hop back, and so is no rate of diffusion. Neighbours lie within 0.45 Å of the sum of the two covalent radii. Charges and volumes are Bader's, and are null where the program warned of unstable basins at or beside the guest, and for Be, whose charges proved erratic. Moments are Hirshfeld's, and in a host that is otherwise no magnet a small one on the cell alone may be an artefact. atoms_near lists those within 3.6 Å of the guest, by their x, y and z from it in Å. band is at the one k-point, and gives each image's distance of the guest from its start in Å, and its energy in eV. Of the other bands, an unfinished one was usually stopped as too high, so its top is no saddle, and one to no well ends under 0.05 eV below its top. band's_warnings are the program's own codes. estimated_change_at_a_relaxed_volume_eV comes from the pressures and the bulk modulus, and isn't included in any value.", "lab_check": "This sort of host hasn't been checked. In metallic glasses, changes between guests in the main method's mean activation over the host's own atom missed those in measured activation energies of diffusion by 105% of their size.", "known_errors": "Sites differ, and one guest's barriers in one host scatter by a median 60% of their mean. A missed path leaves a barrier too high. Twice as many bowed paths from another seed moved 48 barriers by a mean of 0.000 eV (0.0% of their mean size). Going from the one k-point to the mesh moved 1309 barriers of voids and vacancies by a mean of 0.05 eV (5% of their mean size), and a 3×3×3 mesh then moved 16 voids' barriers by a mean of 0.02 eV (1% of their mean size). VASP's r²SCAN, on the same structures, differed from 23 barriers by a mean of 0.005 eV (0.5% of their mean size). The test of a top's order left 13 voids' barriers unchanged, 12 of them in metallic glasses. Three more, in trial cells of nitrides, gave no comparison, as the repeat found a lower start. No larger cell was tried.", "the_host": {"cells": "3 periodic cells with no surface, chosen from four or five for a low energy and no strong Bragg peak, though so small a cell can be partly ordered or demixed. Learned potentials quenched them from the melt (NEP89, under 1 GPa, at about 400 K/ps; PET-MAD-S 1.6 at about 200 K/ps), with springs to keep hot anions from pairing. The learned PET-MAD-S 1.6 annealed each briefly and kept whichever of 430 or more local disturbances, swaps of unlike atoms among them, lowered it, and r²SCAN relaxed it to about zero stress. Such a glass can still settle further, and a deposited film can be more porous, less pure or crystalline.", "atoms_in_a_cell": {"Mo": 56, "N": 56}, "in_r²SCAN_without_spin": {"density_g_cm3": 7.95, "one_cell's_rough_bulk_modulus_GPa": 240, "states_at_the_Fermi_level_per_eV_and_atom": 0.39, "mean_Bader_charges_e": {"Mo": 1.4, "N": -1.4}}}, "over_the_hops": {"on_Mo_sites": {"substitution_energy_eV": {"count": 4, "mean": {"r²SCAN": 2.01, "PBEsol": 2.08, "RPBE": 1.98}, "r²SCAN's_range": [1.0, 2.82], "r²SCAN's_standard_error": 0.38, "methods'_agreement_beyond_0.05_eV": {"on_each_member's_sign": {"agree": 4, "disagree": 0}, "on_each_pair's_order": {"agree": 6, "disagree": 0}}}, "binding_to_the_vacancy_eV": {"count": 2, "mean": {"r²SCAN": 0.29, "PBEsol": 0.35, "RPBE": 0.34}, "r²SCAN's_range": [0.18, 0.4], "r²SCAN's_standard_error": 0.11, "methods'_agreement_beyond_0.05_eV": {"on_each_member's_sign": {"agree": 2, "disagree": 0}, "on_each_pair's_order": {"agree": 1, "disagree": 0}}}, "barrier_eV": {"count": 4, "mean": {"r²SCAN": 1.09, "PBEsol": 1.19, "RPBE": 1.07}, "r²SCAN's_range": [0.75, 1.31], "r²SCAN's_standard_error": 0.13, "methods'_agreement_beyond_0.05_eV": {"on_each_member's_sign": {"agree": 4, "disagree": 0}, "on_each_pair's_order": {"agree": 5, "disagree": 0, "too_close_to_tell": 1}}}, "activation_over_the_host's_own_atom_eV": {"count": 2, "mean": {"r²SCAN": -0.58, "PBEsol": -0.57, "RPBE": -0.66}, "r²SCAN's_range": [-0.61, -0.55], "r²SCAN's_standard_error": 0.03, "methods'_agreement_beyond_0.05_eV": {"on_each_member's_sign": {"agree": 2, "disagree": 0}, "on_each_pair's_order": {"agree": 0, "disagree": 1}}}}}, "hops": [{"hop": 1, "cell": 1, "between_sites_of": "Mo", "no_binding": "Beside the vacancy the guest led to an arrangement that is lower for the host's own atom too, and that gain would count as binding.", "barrier_eV": {"r²SCAN": 1.31, "PBEsol": 1.44, "RPBE": 1.42}, "end_over_start_eV": {"r²SCAN": -0.85, "PBEsol": -0.81, "RPBE": -0.74}, "substitution_energy_eV": {"r²SCAN": 2.0, "PBEsol": 2.09, "RPBE": 1.96}, "barrier_of_the_host's_own_atom_eV": {"r²SCAN": 0.97, "PBEsol": 1.08, "RPBE": 1.12}, "vacancy's_formation_energy_with_no_guest_eV": {"PBEsol": 2.92, "RPBE": 2.32}, "log10_of_the_hop's_rate_per_s": {"100 °C": {"r²SCAN": -4.8, "PBEsol": -6.6, "RPBE": -6.2, "spread": 1.8}, "400 °C": {"r²SCAN": 3.3, "PBEsol": 2.4, "RPBE": 2.5, "spread": 0.9}}, "in_r²SCAN": {"with_no_vacancy": {"distance_from_the_site_Å": 0.2, "neighbours": {"Mo": {"count": 10, "shortest_Å": 2.74, "mean_Å": 3.0}, "N": {"count": 4, "shortest_Å": 2.05, "mean_Å": 2.11}}, "charge_e": 0.2, "volume_Å³": 15.6, "moment_μB": 0.0}, "at_the_start": {"neighbours": {"Mo": {"count": 9, "shortest_Å": 2.68, "mean_Å": 3.0}, "N": {"count": 4, "shortest_Å": 2.07, "mean_Å": 2.1}}, "charge_e": 0.3, "volume_Å³": 16.3, "moment_μB": 0.0}, "at_the_top": {"neighbours": {"Mo": {"count": 7, "shortest_Å": 2.49, "mean_Å": 2.88}, "N": {"count": 3, "shortest_Å": 2.0, "mean_Å": 2.17}}, "charge_e": 0.14, "volume_Å³": 16.6, "moment_μB": 0.0, "atoms_near": "N 0.40 -1.58 1.16; N 0.84 1.47 -1.07; Mo 0.24 0.10 2.47; N -2.11 1.17 -0.71; N 1.58 -1.34 -1.56; Mo 2.29 -1.35 0.39; Mo -0.96 1.28 -2.23; Mo -2.66 -0.71 -0.18; Mo 1.74 2.12 0.72; N -1.58 -2.24 -0.85; N 0.31 2.03 2.14; Mo 2.78 0.63 -1.63; N 3.31 0.51 0.34; Mo 0.69 -0.68 -3.23; Mo -0.92 -3.23 0.93; Mo -1.81 -1.45 -2.66; N -2.37 -2.00 1.75"}, "moving_most_across_the_top": "the guest", "at_the_end": {"neighbours": {"Mo": {"count": 10, "shortest_Å": 2.7, "mean_Å": 3.04}, "N": {"count": 3, "shortest_Å": 2.0, "mean_Å": 2.05}}, "charge_e": 0.09, "volume_Å³": 17.9, "moment_μB": 0.0}, "jump_Å": 2.75, "neighbours_left_behind": 9, "other_atoms_that_moved_over_1_Å": ["Mo 1.1"], "band": [[0.0, 0.0], [0.0, 0.6], [0.1, 0.71], [0.2, 0.79], [0.3, 1.01], [0.5, 1.22], [0.8], [1.3, 0.54], [1.9, -0.13], [2.4, -0.58], [2.8, -0.9]], "moved_with_spin": false, "rise_in_the_cell's_pressure_from_start_to_top_GPa": -0.72, "estimated_change_at_a_relaxed_volume_eV": {"barrier": -0.02}}}, {"hop": 2, "cell": 1, "between_sites_of": "Mo", "barrier_eV": {"r²SCAN": 0.75, "PBEsol": 0.77, "RPBE": 0.55}, "end_over_start_eV": {"r²SCAN": -0.96, "PBEsol": -0.97, "RPBE": -0.99}, "substitution_energy_eV": {"r²SCAN": 2.82, "PBEsol": 2.89, "RPBE": 2.79}, "binding_to_the_vacancy_eV": {"r²SCAN": 0.18, "PBEsol": 0.22, "RPBE": 0.21}, "activation_over_the_host's_own_atom_eV": {"r²SCAN": -0.61, "PBEsol": -0.54, "RPBE": -0.82}, "barrier_of_the_host's_own_atom_eV": {"r²SCAN": 1.17, "PBEsol": 1.1, "RPBE": 1.17}, "vacancy's_formation_energy_with_no_guest_eV": {"r²SCAN": 1.93, "PBEsol": 2.22, "RPBE": 1.52}, "log10_of_the_hop's_rate_per_s": {"100 °C": {"r²SCAN": 2.8, "PBEsol": 2.4, "RPBE": 5.4, "spread": 3.0}, "400 °C": {"r²SCAN": 7.5, "PBEsol": 7.3, "RPBE": 9.0, "spread": 1.7}}, "in_r²SCAN": {"with_no_vacancy": {"distance_from_the_site_Å": 0.1, "neighbours": {"Mo": {"count": 6, "shortest_Å": 2.64, "mean_Å": 2.89}, "N": {"count": 6, "shortest_Å": 2.05, "mean_Å": 2.11}}, "charge_e": 1.04, "volume_Å³": 12.4, "moment_μB": 0.0}, "at_the_start": {"neighbours": {"Mo": {"count": 5, "shortest_Å": 2.68, "mean_Å": 2.88}, "N": {"count": 6, "shortest_Å": 2.02, "mean_Å": 2.12}}, "charge_e": 1.1, "volume_Å³": 13.1, "moment_μB": 0.0}, "at_the_top": {"neighbours": {"Mo": {"count": 6, "shortest_Å": 2.74, "mean_Å": 3.04}, "N": {"count": 3, "shortest_Å": 1.93, "mean_Å": 2.0}}, "charge_e": 0.64, "volume_Å³": 17.1, "moment_μB": 0.0, "atoms_near": "N 0.81 -1.65 0.60; N -1.69 1.02 0.23; N 1.54 1.36 -0.39; N -1.70 -1.66 -1.08; Mo -2.58 -0.77 0.54; Mo 2.59 -1.01 -0.26; N -0.83 1.21 -2.53; Mo 0.00 -2.06 -2.08; N 1.74 -1.11 -2.13; N 0.18 2.08 2.21; Mo 0.60 2.49 -1.81; Mo -1.42 2.75 0.95; Mo 1.11 3.13 0.73; Mo 1.83 -1.87 2.36; N -2.27 -1.55 2.23"}, "moving_most_across_the_top": "the guest", "at_the_end": {"neighbours": {"Mo": {"count": 6, "shortest_Å": 2.6, "mean_Å": 2.87}, "N": {"count": 5, "shortest_Å": 2.03, "mean_Å": 2.18}}, "charge_e": 0.62, "volume_Å³": 15.1, "moment_μB": 0.0}, "jump_Å": 2.89, "neighbours_left_behind": 8, "other_atoms_that_moved_over_1_Å": [], "band": [[0.0, 0.0], [0.3, 0.39], [0.8, 0.72], [1.2, 0.34], [1.6, -0.12], [2.1, -0.18], [2.5, -0.64], [2.4, -0.69], [2.7, -0.47], [2.7, -0.5], [2.9, -0.87]], "moved_with_spin": false, "rise_in_the_cell's_pressure_from_start_to_top_GPa": 0.46, "estimated_change_at_a_relaxed_volume_eV": {"barrier": 0.0}}}, {"hop": 3, "cell": 2, "between_sites_of": "Mo", "no_binding": "Beside the vacancy the guest led to an arrangement that is lower for the host's own atom too, and that gain would count as binding.", "doubts": ["Some of these results are doubtful; see the notes after them."], "barrier_eV": {"r²SCAN": 1.29, "PBEsol": 1.48, "RPBE": 1.25}, "end_over_start_eV": {"r²SCAN": -0.22, "PBEsol": 0.0, "RPBE": -0.26}, "substitution_energy_eV": {"r²SCAN": 1.0, "RPBE": 0.99}, "barrier_of_the_host's_own_atom_eV": {"r²SCAN": 1.79, "PBEsol": 1.87, "RPBE": 1.65}, "vacancy's_formation_energy_with_no_guest_eV": {"r²SCAN": 1.06, "PBEsol": 1.34, "RPBE": 0.83}, "log10_of_the_hop's_rate_per_s": {"100 °C": {"r²SCAN": -4.5, "PBEsol": -7.1, "RPBE": -3.9, "spread": 3.2}, "400 °C": {"r²SCAN": 3.5, "PBEsol": 2.1, "RPBE": 3.8, "spread": 1.7}}, "host_settled_by_eV": {"r²SCAN": 0.22}, "in_r²SCAN": {"with_no_vacancy": {"distance_from_the_site_Å": 0.6, "neighbours": {"Mo": {"count": 7, "shortest_Å": 2.7, "mean_Å": 2.94}, "N": {"count": 3, "shortest_Å": 2.04, "mean_Å": 2.06}}, "charge_e": 0.02, "volume_Å³": 17.3, "moment_μB": 0.0, "cell's_moment_μB": 0.4}, "at_the_start": {"neighbours": {"Mo": {"count": 8, "shortest_Å": 2.79, "mean_Å": 3.06}, "N": {"count": 4, "shortest_Å": 2.06, "mean_Å": 2.09}}, "charge_e": 0.36, "volume_Å³": 17.7, "moment_μB": 0.0, "atoms_near": "N 0.91 -1.41 -1.19; N -0.19 -1.75 1.08; N -0.44 2.02 0.46; N -0.70 0.46 -1.95; Mo -2.02 -1.19 1.51; Mo 1.30 1.97 1.51; Mo 0.33 2.52 -1.39; Mo -2.48 -0.35 -1.46; N -2.86 0.63 1.19; Mo 0.00 -3.17 -0.62; Mo -1.61 1.83 2.15; Mo -0.20 -1.38 -2.99; Mo 2.74 -1.84 -0.52; N 2.52 -1.76 1.42; N 2.03 1.75 -2.20"}, "at_the_top": {"neighbours": {"Mo": {"count": 6, "shortest_Å": 2.52, "mean_Å": 2.87}, "N": {"count": 3, "shortest_Å": 2.03, "mean_Å": 2.22}}, "charge_e": 0.01, "volume_Å³": 18.5, "moment_μB": 0.0, "cell's_moment_μB": 0.0}, "moving_most_across_the_top": "the guest", "at_the_end": {"neighbours": {"Mo": {"count": 8, "shortest_Å": 2.64, "mean_Å": 2.87}, "N": {"count": 3, "shortest_Å": 2.01, "mean_Å": 2.08}}, "charge_e": -0.04, "volume_Å³": 18.7, "moment_μB": 0.0}, "jump_Å": 2.86, "neighbours_left_behind": 9, "other_atoms_that_moved_over_1_Å": [], "band": [[0.0, 0.0], [0.6, 0.22], [0.6, 0.5], [0.5, 0.25], [0.4, 0.61], [0.8, 0.87], [1.5, 1.19], [2.3, 0.29], [2.2, -0.57], [2.3, -0.14], [2.9, -0.22]], "band's_warnings": ["neb_end_point"], "other_bands'_tops_eV": ["1.41"], "moved_with_spin": false, "rise_in_the_cell's_pressure_from_start_to_top_GPa": 0.4, "estimated_change_at_a_relaxed_volume_eV": {"barrier": 0.01}}, "notes_on_the_results": {"doubts": ["Between its ends the band dips 0.4 eV below both, so the barrier isn't that of leaving the lowest state on the way.", "At the start, a host atom lies over 1 Å from its place in the hop of the host's own atom.", "At the end, a host atom lies over 1 Å from its place in the hop of the host's own atom."]}}, {"hop": 4, "cell": 3, "between_sites_of": "Mo", "doubts": ["Some of these results are doubtful; see the notes after them."], "barrier_eV": {"r²SCAN": 1.01, "PBEsol": 1.08, "RPBE": 1.06}, "end_over_start_eV": {"r²SCAN": 1.11, "PBEsol": 0.7, "RPBE": 1.17}, "substitution_energy_eV": {"r²SCAN": 2.24, "PBEsol": 2.32, "RPBE": 2.16}, "binding_to_the_vacancy_eV": {"r²SCAN": 0.4, "PBEsol": 0.48, "RPBE": 0.48}, "activation_over_the_host's_own_atom_eV": {"r²SCAN": -0.55, "PBEsol": -0.6, "RPBE": -0.49}, "barrier_of_the_host's_own_atom_eV": {"r²SCAN": 1.16, "PBEsol": 1.19, "RPBE": 1.07}, "vacancy's_formation_energy_with_no_guest_eV": {"PBEsol": 1.6, "RPBE": 0.71}, "log10_of_the_hop's_rate_per_s": {"100 °C": {"r²SCAN": -0.7, "PBEsol": -1.7, "RPBE": -1.4, "spread": 1.0}, "400 °C": {"r²SCAN": 5.6, "PBEsol": 5.1, "RPBE": 5.2, "spread": 0.5}}, "in_r²SCAN": {"with_no_vacancy": {"distance_from_the_site_Å": 0.4, "neighbours": {"Mo": {"count": 8, "shortest_Å": 2.58, "mean_Å": 2.91}, "N": {"count": 4, "shortest_Å": 2.0, "mean_Å": 2.1}}, "charge_e": 0.35, "volume_Å³": 15.4, "moment_μB": 0.0}, "at_the_start": {"neighbours": {"Mo": {"count": 6, "shortest_Å": 2.68, "mean_Å": 2.86}, "N": {"count": 3, "shortest_Å": 2.0, "mean_Å": 2.03}}, "charge_e": 0.31, "volume_Å³": 17.0, "moment_μB": 0.0, "atoms_near": "N -0.18 -1.15 -1.62; N -1.10 0.17 1.71; N 1.67 -0.67 1.00; Mo -2.06 -1.51 -0.84; Mo -1.12 0.48 -2.41; Mo 0.64 0.23 2.63; Mo -2.02 1.70 0.90; N -1.58 2.04 -1.10; Mo 0.82 2.33 -1.40; N -1.27 -2.45 0.85; N 2.27 1.84 0.15; N 0.75 0.86 -3.14; Mo 1.12 2.89 1.38; Mo -2.58 -1.26 1.93; Mo 3.12 0.53 1.64; N -3.19 -0.10 -1.61"}, "at_the_top": {"neighbours": {"Mo": {"count": 4, "shortest_Å": 2.69, "mean_Å": 3.03}, "N": {"count": 4, "shortest_Å": 1.91, "mean_Å": 1.99}}, "charge_e": 0.92, "volume_Å³": 16.4, "moment_μB": 0.0, "cell's_moment_μB": 0.7}, "moving_most_across_the_top": "the guest", "at_the_end": {"neighbours": {"Mo": {"count": 5, "mean_Å": 3.04}, "N": {"count": 5, "shortest_Å": 2.02, "mean_Å": 2.09}}, "charge_e": 1.0, "volume_Å³": 15.5, "moment_μB": 0.0}, "jump_Å": 2.63, "neighbours_left_behind": 6, "other_atoms_that_moved_over_1_Å": ["N 1.0"], "band": [[0.0, 0.0], [0.6, 0.72], [1.2, 1.1], [1.8, 1.01], [2.1, 0.64], [2.2, 0.58], [2.2, 0.71], [2.4, 0.6], [2.5, 0.57], [2.4, 0.57], [2.6, 1.01]], "band's_warnings": ["neb_end_point"], "moved_with_spin": false, "rise_in_the_cell's_pressure_from_start_to_top_GPa": 0.04, "estimated_change_at_a_relaxed_volume_eV": {"barrier": 0.0}}, "notes_on_the_results": {"doubts": ["The end lies under 0.05 eV below the top, on the band or in the single points, so the guest may fall straight back."]}}], "run_times": ["r²SCAN relaxations and elastic bands in our DFT code, for a hop into a vacancy, 4 runs (111 atoms): 52 to 77 s each on one H100.", "searches for lower electronic states, and single points in r²SCAN, PBEsol and RPBE, in our DFT code, 11 runs (111 to 112 atoms): 1,037 to 4,581 s each on 16 vCPUs (AMD EPYC, Intel Xeon).", "a search for paths on the learned potential PET-MAD-S 1.6, 4 runs (111 atoms): 860 to 1,209 s each on 4 vCPUs (AMD EPYC).", "r²SCAN relaxations and elastic bands in our DFT code, for a hop into a vacancy, 4 runs (111 atoms): 960 to 4,403 s each on 16 vCPUs (AMD EPYC, Intel Xeon).", "searches for lower electronic states, and single points in r²SCAN, PBEsol and RPBE, in our DFT code, 5 runs (111 to 112 atoms): 63 to 167 s each on one H200.", "r²SCAN relaxations in our DFT code, of a guest on the host's site, 4 runs (112 atoms): 187 to 308 s each on 8 vCPUs (AMD EPYC).", "r²SCAN relaxation of an element's crystal in our DFT code, 2 runs (1 atoms): 9 to 17 s each on 8 vCPUs (AMD EPYC).", "PBEsol relaxation of an element's crystal in our DFT code, 2 runs (1 atoms): 7 to 13 s each on 8 vCPUs (AMD EPYC).", "RPBE relaxation of an element's crystal in our DFT code, 2 runs (1 atoms): 7 to 13 s each on 8 vCPUs (AMD EPYC)."]}